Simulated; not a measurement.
{"formula": "YRh", "space_group": "Pm-3m", "property": "surface energy and work function", "of": {"face": "(1 1 1)", "termination": "half a plane of Rh, with Y at 0.99 Å beneath it as cut"}, "method": {"name": "r²SCAN on a slab", "program": "dft", "known_error": "In our r²SCAN tests, work functions were 0.2 eV too low on average and up to 0.7 (37 faces of 16 crystals), and five elements' mean surface energies within 21% of measurement; compounds' are untested."}, "notes": ["The surface stress is rough: in our test on one face of a metal, it went from 0.8 to 1.9 N/m with the mesh and the thickness.", "The cut leaves half of one plane on each side, and a face that ends in a whole plane can have very different values.", "The cut breaks 29.7 Y–Rh (2.96 Å), 14.8 Rh–Rh (3.42 Å) and 14.8 Y–Y (3.42 Å) bonds per nm², for the two new faces together.", "The slab is bare and stoichiometric. A learned potential (PET-OMat) chose its cut and starting positions, from which r²SCAN relaxed it. A reconstruction may have been missed, and no other thickness was tried."], "values": {"surface_energy_J_per_m2": 1.52, "work_function_eV": 3.29, "tensile_surface_stress_averaged_over_directions_N_per_m": 2.2, "outer_atoms_move_out_from_slab_middle_A": {"Rh": -0.52}}, "structure": {"cell": {"a": 3.416}, "sites": [["Y", "1a", 0, 0, 0], ["Rh", "1b", 0.5, 0.5, 0.5]], "relaxed_in": "r²SCAN", "starting_structure": "a measured one from the Crystallography Open Database", "slab": {"atoms": 32, "thickness_A": 15.8, "surface_cell": {"a": 4.83, "b": 8.37, "gamma": 90.0}}}, "ground_state": {"method": "r²SCAN", "program": "dft", "energy_above_hull_meV_per_atom": 0, "magnetic_order": "none"}, "notes_on_the_results": {"notes": ["Another cut of this face gives 1.58 J/m², as the mean of its two sides."]}, "run_times": {"this_property": ["The learned potential PET-OMat, first guess at the structure, which DFT may not use (2 atoms): 9 s on 4 vCPUs (AMD EPYC).", "The learned potential PET-OMat, screening and relaxations of candidate slabs, 3 runs (at most 112 atoms): from 14 s (1 face) to 29 s (7 faces) on 16 vCPUs (Intel Xeon), summing to 68 s.", "r²SCAN relaxation in a fixed cell, 5 runs (cell with vacuum): from 11 s (10 atoms, 121 k-points, 4 steps) to 36 s (20 atoms, 64 k-points, 4 steps) on 16 vCPUs, summing to 1.7 min.", "r²SCAN relaxation in a fixed cell (32 atoms, 40 k-points, cell with vacuum, 5 steps): 4 s on one H100 GPU.", "r²SCAN single point, 7 runs: from 15 s (4 atoms, 2,736 k-points) to 1.7 min (4 atoms, 2,772 k-points) on 4 vCPUs, summing to 4.6 min.", "r²SCAN single point, 4 runs (cell with vacuum): from 16 s (16 atoms, 144 k-points) to 36 s (32 atoms, 84 k-points) on 16 vCPUs (AMD EPYC), summing to 95 s.", "Together these used 90 vCPU-minutes and 4 s of an H100.", "These runs were for 6 cuts of its faces together."]}}